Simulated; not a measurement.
{"series": "Guests making the same hops into vacancies of amorphous Ru₃₇Ta₃₇N₂₆, in which only the guest changes", "guest": "Ir", "host": "amorphous Ru₃₇Ta₃₇N₂₆", "what": "One Ir atom on a site of Ru or Ta, hopping into a vacancy of that site's element beside it. A real glass needn't diffuse by vacancies, which can close up, above all when it's warm.", "method": "Plane-wave PAW DFT in our DFT code, in neutral cells at the host's own lattice, with a Gaussian smearing of 0.1 eV and no vibrational terms. r²SCAN relaxed the atoms to about 0.025 eV/Å, and ran climbing-image elastic bands to 0.06, at the one k-point (¼, ¼, ¼) and without the program's default test that a top has only one unstable direction. Its energies are single points with a search for lower electronic states, on a shifted 2×2×2 mesh, with a smooth cutoff centred on 570 eV, and are extrapolated to no smearing. PBEsol and RPBE have the same structures, scaled to the host's volume in that functional, with no relaxation or search of their own, so a very low barrier can come out negative. They start from r²SCAN's state, or for a foreign guest from V to Ni afresh, with a moment on it.", "search": "The learned potential PET-MAD-S 1.6 tried 24 random vacancies, each with up to three of its nearest like atoms. 21 stayed open at both ends of a hop with a barrier, and each took its easiest such hop. r²SCAN ran 12 of them for the host's own atom, and these are among those that it confirmed. So they aren't a fair sample of all its sites, and probably favour that atom over a guest. A guest starts from that atom's band. The potential also relaxed three bowed paths for it, and r²SCAN ran the lowest that went another way, if that was about as low. Other neighbours' hops, and the vacancy's way back round the guest, weren't tried.", "definitions": "The substitution energy is that of exchanging a host atom for the guest, with both elements as reservoirs. It and the binding count from any lower state to which the host relaxed once its atom was put back (host_settled_by_eV). A vacancy's formation energy is against its own element too. The binding is positive where the guest makes the vacancy cheaper to form. The barrier is the path's top over its start. The activation over the host's own atom is the guest's barrier, less that atom's on the same hop and less the binding. An element's reference is its crystal, relaxed in each functional: face-centred cubic Ir; hexagonal close-packed Ru; body-centred cubic Ta. A rate is (kT/h) exp(−barrier/kT), with that prefactor assumed, for a guest that is already at the start. It ignores the hop back, and so is no rate of diffusion. Neighbours lie within 0.45 Å of the sum of the two covalent radii. Charges and volumes are Bader's, and are null where the program warned of unstable basins at or beside the guest, and for Be, whose charges proved erratic. Moments are Hirshfeld's, and in a host that is otherwise no magnet a small one on the cell alone may be an artefact. atoms_near lists those within 3.6 Å of the guest, by their x, y and z from it in Å. band is at the one k-point, and gives each image's distance of the guest from its start in Å, and its energy in eV. Of the other bands, an unfinished one was usually stopped as too high, so its top is no saddle, and one to no well ends under 0.05 eV below its top. band's_warnings are the program's own codes. estimated_change_at_a_relaxed_volume_eV comes from the pressures and the bulk modulus, and isn't included in any value.", "lab_check": "This sort of host hasn't been checked. In metallic glasses, changes between guests in the main method's mean activation over the host's own atom missed those in measured activation energies of diffusion by 105% of their size.", "known_errors": "Sites differ, and one guest's barriers in one host scatter by a median 60% of their mean. A missed path leaves a barrier too high. Twice as many bowed paths from another seed moved 48 barriers by a mean of 0.000 eV (0.0% of their mean size). Going from the one k-point to the mesh moved 1309 barriers of voids and vacancies by a mean of 0.05 eV (5% of their mean size), and a 3×3×3 mesh then moved 16 voids' barriers by a mean of 0.02 eV (1% of their mean size). VASP's r²SCAN, on the same structures, differed from 23 barriers by a mean of 0.005 eV (0.5% of their mean size). The test of a top's order left 13 voids' barriers unchanged, 12 of them in metallic glasses. Three more, in trial cells of nitrides, gave no comparison, as the repeat found a lower start. No larger cell was tried.", "the_host": {"cells": "3 periodic cells with no surface, chosen from four or five for a low energy and no strong Bragg peak, though so small a cell can be partly ordered or demixed. Learned potentials quenched them from the melt (NEP89, under 1 GPa, at about 40 and 100 K/ps), with springs to keep hot anions from pairing. The learned PET-MAD-S 1.6 annealed each briefly and kept whichever of 540 or more local disturbances, swaps of unlike atoms among them, lowered it, and r²SCAN relaxed it to about zero stress. Such a glass can still settle further, and a deposited film can be more porous, less pure or crystalline.", "atoms_in_a_cell": {"N": 28, "Ru": 40, "Ta": 40}, "in_r²SCAN_without_spin": {"density_g_cm3": 13.24, "one_cell's_rough_bulk_modulus_GPa": 230, "states_at_the_Fermi_level_per_eV_and_atom": 0.48, "mean_Bader_charges_e": {"N": -1.59, "Ru": -0.57, "Ta": 1.68}}}, "over_the_hops": {"on_Ru_sites": {"substitution_energy_eV": {"count": 2, "mean": {"r²SCAN": -0.42, "PBEsol": -0.39, "RPBE": -0.38}, "r²SCAN's_range": [-0.54, -0.3], "r²SCAN's_standard_error": 0.12, "methods'_agreement_beyond_0.05_eV": {"on_each_member's_sign": {"agree": 2, "disagree": 0}, "on_each_pair's_order": {"agree": 1, "disagree": 0}}}, "binding_to_the_vacancy_eV": {"count": 1, "mean": {"r²SCAN": 0.05, "PBEsol": 0.06, "RPBE": 0.06}, "methods'_agreement_beyond_0.05_eV": {"on_each_member's_sign": {"agree": 1, "disagree": 0}}}, "barrier_eV": {"count": 2, "mean": {"PBEsol": 1.55, "RPBE": 1.55}, "r²SCAN's_range": [0.95, 2.18], "r²SCAN's_standard_error": 0.62, "methods'_agreement_beyond_0.05_eV": {"on_each_member's_sign": {"agree": 2, "disagree": 0}, "on_each_pair's_order": {"agree": 1, "disagree": 0}}}, "activation_over_the_host's_own_atom_eV": {"count": 1, "mean": {"r²SCAN": 0.03, "PBEsol": 0.09, "RPBE": 0.07}, "methods'_agreement_beyond_0.05_eV": {"on_each_member's_sign": {"agree": 0, "disagree": 0, "too_close_to_tell": 1}}}}, "on_Ta_sites": {"substitution_energy_eV": {"count": 2, "mean": {"r²SCAN": 1.91, "PBEsol": 1.88, "RPBE": 1.8}, "r²SCAN's_range": [1.16, 2.66], "r²SCAN's_standard_error": 0.75, "methods'_agreement_beyond_0.05_eV": {"on_each_member's_sign": {"agree": 2, "disagree": 0}, "on_each_pair's_order": {"agree": 1, "disagree": 0}}}, "binding_to_the_vacancy_eV": {"count": 2, "mean": {"r²SCAN": -0.45, "PBEsol": -0.33, "RPBE": -0.35}, "r²SCAN's_range": [-0.79, -0.11], "r²SCAN's_standard_error": 0.34, "methods'_agreement_beyond_0.05_eV": {"on_each_member's_sign": {"agree": 1, "disagree": 1}, "on_each_pair's_order": {"agree": 1, "disagree": 0}}}, "barrier_eV": {"count": 2, "mean": {"r²SCAN": 0.71, "PBEsol": 0.65, "RPBE": 0.67}, "r²SCAN's_range": [0.49, 0.93], "r²SCAN's_standard_error": 0.22, "methods'_agreement_beyond_0.05_eV": {"on_each_member's_sign": {"agree": 2, "disagree": 0}, "on_each_pair's_order": {"agree": 1, "disagree": 0}}}, "activation_over_the_host's_own_atom_eV": {"count": 2, "mean": {"r²SCAN": -0.34, "PBEsol": -0.57, "RPBE": -0.47}, "r²SCAN's_range": [-0.94, 0.26], "r²SCAN's_standard_error": 0.6, "methods'_agreement_beyond_0.05_eV": {"on_each_member's_sign": {"agree": 1, "disagree": 1}, "on_each_pair's_order": {"agree": 1, "disagree": 0}}}}}, "hops": [{"hop": 1, "cell": 1, "between_sites_of": "Ru", "no_binding": "Beside the vacancy the guest led to an arrangement that is lower for the host's own atom too, and that gain would count as binding.", "barrier_eV": {"r²SCAN": 0.95, "PBEsol": 0.91, "RPBE": 0.99}, "end_over_start_eV": {"r²SCAN": 0.04, "PBEsol": -0.17, "RPBE": 0.12}, "substitution_energy_eV": {"r²SCAN": -0.54, "PBEsol": -0.51, "RPBE": -0.5}, "barrier_of_the_host's_own_atom_eV": {"r²SCAN": 0.83, "PBEsol": 0.74, "RPBE": 0.73}, "vacancy's_formation_energy_with_no_guest_eV": {"PBEsol": 1.61, "RPBE": 1.44}, "log10_of_the_hop's_rate_per_s": {"100 °C": {"r²SCAN": 0.1, "PBEsol": 0.6, "RPBE": -0.5, "spread": 1.1}, "400 °C": {"r²SCAN": 6.1, "PBEsol": 6.3, "RPBE": 5.7, "spread": 0.6}}, "in_r²SCAN": {"with_no_vacancy": {"distance_from_the_site_Å": 0.1, "neighbours": {"Ru": {"count": 7, "shortest_Å": 2.56, "mean_Å": 2.73}, "Ta": {"count": 5, "shortest_Å": 2.72, "mean_Å": 2.86}}, "charge_e": -1.03, "volume_Å³": 17.9, "moment_μB": 0.0}, "at_the_start": {"neighbours": {"Ru": {"count": 6, "shortest_Å": 2.57, "mean_Å": 2.7}, "Ta": {"count": 4, "shortest_Å": 2.52, "mean_Å": 2.64}}, "charge_e": -1.11, "volume_Å³": 18.2, "moment_μB": 0.0, "atoms_near": "Ta 2.43 0.63 -0.27; Ru 0.34 -1.43 2.10; Ru -1.74 0.59 -1.82; Ta -0.83 2.51 0.20; Ru -0.12 -2.66 -0.24; Ru 1.30 1.05 2.09; Ta -2.25 -1.26 0.76; Ta 0.71 -0.65 -2.52; Ru -1.47 0.56 2.34; Ru 0.71 1.92 -2.01; N 2.02 2.66 -0.53; Ru -3.10 1.55 0.47"}, "at_the_top": {"neighbours": {"Ru": {"count": 5, "shortest_Å": 2.61, "mean_Å": 2.85}, "Ta": {"count": 6, "shortest_Å": 2.56, "mean_Å": 2.98}}, "charge_e": -1.12, "volume_Å³": 21.1, "moment_μB": 0.0, "atoms_near": "Ta -0.15 1.13 -2.29; Ru -1.45 -2.15 0.26; Ta 1.42 2.22 0.23; Ru -1.05 -0.46 2.48; Ru 2.32 -0.17 -1.47; Ta 0.50 -1.86 -2.12; Ru 0.01 1.87 2.19; Ta -3.09 -0.08 0.98; Ta 2.25 -2.31 0.39; Ru -2.35 1.90 -1.20; Ta -2.54 -0.67 -2.03"}, "moving_most_across_the_top": "the guest", "at_the_end": {"neighbours": {"Ru": {"count": 5, "shortest_Å": 2.57, "mean_Å": 2.76}, "Ta": {"count": 5, "shortest_Å": 2.58, "mean_Å": 2.78}}, "charge_e": -1.26, "volume_Å³": 20.2, "moment_μB": 0.0}, "jump_Å": 2.4, "neighbours_left_behind": 6, "other_atoms_that_moved_over_1_Å": ["Ta 1.0"], "band": [[0.0, 0.0], [0.1, 0.14], [0.1, 0.24], [0.5, 0.56], [1.2, 0.96], [1.6, 1.0], [2.2, 0.5], [2.4, 0.26], [2.4, 0.06]], "moved_with_spin": false, "rise_in_the_cell's_pressure_from_start_to_top_GPa": 0.0, "estimated_change_at_a_relaxed_volume_eV": {"barrier": 0.0}}}, {"hop": 2, "cell": 1, "between_sites_of": "Ta", "barrier_eV": {"r²SCAN": 0.93, "PBEsol": 0.75, "RPBE": 0.94}, "end_over_start_eV": {"r²SCAN": 0.42, "PBEsol": 0.23, "RPBE": 0.36}, "substitution_energy_eV": {"r²SCAN": 1.16, "PBEsol": 1.28, "RPBE": 1.17}, "binding_to_the_vacancy_eV": {"r²SCAN": -0.79, "PBEsol": -0.76, "RPBE": -0.56}, "activation_over_the_host's_own_atom_eV": {"r²SCAN": 0.26, "PBEsol": 0.07, "RPBE": -0.07}, "barrier_of_the_host's_own_atom_eV": {"r²SCAN": 1.47, "PBEsol": 1.43, "RPBE": 1.57}, "vacancy's_formation_energy_with_no_guest_eV": {"r²SCAN": 2.0, "PBEsol": 2.26, "RPBE": 1.8}, "log10_of_the_hop's_rate_per_s": {"100 °C": {"r²SCAN": 0.3, "PBEsol": 2.8, "RPBE": 0.2, "spread": 2.6}, "400 °C": {"r²SCAN": 6.1, "PBEsol": 7.5, "RPBE": 6.1, "spread": 1.4}}, "in_r²SCAN": {"with_no_vacancy": {"distance_from_the_site_Å": 0.7, "neighbours": {"N": {"count": 2, "shortest_Å": 2.15, "mean_Å": 2.28}, "Ru": {"count": 4, "shortest_Å": 2.61, "mean_Å": 2.75}, "Ta": {"count": 6, "shortest_Å": 2.55, "mean_Å": 2.92}}, "charge_e": -0.64, "volume_Å³": 17.9, "moment_μB": 0.0}, "at_the_start": {"neighbours": {"N": {"count": 1, "shortest_Å": 2.3, "mean_Å": 2.3}, "Ru": {"count": 5, "shortest_Å": 2.56, "mean_Å": 2.76}, "Ta": {"count": 6, "shortest_Å": 2.66, "mean_Å": 2.94}}, "charge_e": -0.68, "volume_Å³": 18.0, "moment_μB": 0.0, "atoms_near": "N -1.48 -1.64 -0.63; Ru -0.04 2.56 -0.06; Ta 2.42 1.01 -0.44; Ru -0.46 1.35 -2.37; Ru 1.05 -1.53 2.07; Ta -2.41 1.30 0.48; Ru 1.31 1.60 1.92; N 0.83 -2.72 0.35; Ta -0.79 0.20 2.78; Ru 1.34 -0.57 -2.51; Ta 0.00 -2.58 -1.60; N -2.35 1.19 -1.55; Ta -1.24 -2.52 1.23; N -2.42 -0.61 1.85; Ta 2.66 -1.82 -0.25"}, "at_the_top": {"neighbours": {"N": {"count": 2, "shortest_Å": 2.11, "mean_Å": 2.12}, "Ru": {"count": 3, "shortest_Å": 2.55, "mean_Å": 2.68}, "Ta": {"count": 4, "shortest_Å": 2.64, "mean_Å": 2.86}}, "charge_e": -0.24, "volume_Å³": 18.3, "moment_μB": 0.0, "atoms_near": "N -0.30 -1.22 1.70; N -0.58 1.78 1.01; Ru 0.93 2.32 -0.51; Ta 1.27 -2.17 0.81; Ta -1.90 -1.80 0.61; Ru 1.14 -1.59 -1.87; Ru 2.77 -0.18 -0.12; N -2.65 -0.58 -0.95; Ta -2.83 1.00 0.47; Ta -1.43 -1.29 -2.40; Ru 2.20 1.11 -2.38; Ru 0.94 2.69 2.15; Ru 0.02 0.47 -3.54"}, "moving_most_across_the_top": "the guest", "at_the_end": {"neighbours": {"N": {"count": 1, "shortest_Å": 2.28, "mean_Å": 2.28}, "Ru": {"count": 5, "shortest_Å": 2.52, "mean_Å": 2.75}, "Ta": {"count": 4, "shortest_Å": 2.7, "mean_Å": 2.91}}, "charge_e": -0.45, "volume_Å³": 18.2, "moment_μB": 0.0}, "jump_Å": 3.41, "neighbours_left_behind": 9, "other_atoms_that_moved_over_1_Å": [], "band": [[0.0, 0.0], [0.1, 0.16], [0.6, 0.5], [1.2, 0.63], [1.7, 0.69], [2.0, 0.71], [2.1, 0.63], [2.3, 0.62], [2.8, 0.98], [3.0, 0.85], [3.4, 0.52]], "moved_with_spin": false, "rise_in_the_cell's_pressure_from_start_to_top_GPa": -0.13, "estimated_change_at_a_relaxed_volume_eV": {"barrier": -0.01}}}, {"hop": 3, "cell": 2, "between_sites_of": "Ta", "barrier_eV": {"r²SCAN": 0.49, "PBEsol": 0.55, "RPBE": 0.4}, "end_over_start_eV": {"r²SCAN": -0.65, "PBEsol": -0.46, "RPBE": -0.88}, "substitution_energy_eV": {"r²SCAN": 2.66, "PBEsol": 2.49, "RPBE": 2.44}, "binding_to_the_vacancy_eV": {"r²SCAN": -0.11, "PBEsol": 0.09, "RPBE": -0.14}, "activation_over_the_host's_own_atom_eV": {"r²SCAN": -0.94, "PBEsol": -1.22, "RPBE": -0.88}, "barrier_of_the_host's_own_atom_eV": {"r²SCAN": 1.54, "PBEsol": 1.68, "RPBE": 1.43}, "vacancy's_formation_energy_with_no_guest_eV": {"r²SCAN": 2.91, "PBEsol": 3.19, "RPBE": 2.65}, "log10_of_the_hop's_rate_per_s": {"100 °C": {"r²SCAN": 6.3, "PBEsol": 5.4, "RPBE": 7.4, "spread": 2.0}, "400 °C": {"r²SCAN": 9.5, "PBEsol": 9.0, "RPBE": 10.1, "spread": 1.1}}, "in_r²SCAN": {"with_no_vacancy": {"distance_from_the_site_Å": 0.3, "neighbours": {"N": {"count": 3, "shortest_Å": 2.07, "mean_Å": 2.09}, "Ru": {"count": 3, "shortest_Å": 2.71, "mean_Å": 2.81}, "Ta": {"count": 6, "shortest_Å": 2.94, "mean_Å": 3.06}}, "charge_e": 0.07, "volume_Å³": 18.9, "moment_μB": 0.0}, "at_the_start": {"neighbours": {"N": {"count": 3, "shortest_Å": 2.04, "mean_Å": 2.1}, "Ru": {"count": 3, "shortest_Å": 2.66, "mean_Å": 2.72}, "Ta": {"count": 5, "shortest_Å": 2.91, "mean_Å": 3.14}}, "charge_e": 0.18, "volume_Å³": 19.1, "moment_μB": 0.0, "atoms_near": "N -0.38 -1.97 -0.36; N 0.73 1.89 0.62; N 2.05 -0.49 0.41; Ru -2.07 0.43 -1.61; Ru 0.25 0.00 -2.71; Ru -0.99 2.59 -0.28; Ta 2.49 0.52 -1.41; Ta -2.71 0.93 0.89; Ta -2.31 -1.99 0.36; Ta 2.53 1.22 1.57; N -2.45 -0.85 2.09; Ru -1.57 -2.02 -2.25; Ta -0.06 2.55 2.39"}, "at_the_top": {"neighbours": {"N": {"count": 2, "shortest_Å": 2.06, "mean_Å": 2.12}, "Ru": {"count": 4, "shortest_Å": 2.56, "mean_Å": 2.76}, "Ta": {"count": 4, "shortest_Å": 2.91, "mean_Å": 3.12}}, "charge_e": -0.01, "volume_Å³": 20.0, "moment_μB": 0.0, "atoms_near": "N -0.44 -2.00 -0.19; N 2.07 -0.14 0.69; Ru 0.33 0.46 -2.50; Ru -2.07 0.77 -1.43; N 0.90 2.33 1.04; Ru -0.76 2.73 -0.09; Ta 2.53 0.90 -1.10; Ta -2.29 -1.68 0.66; Ru -1.50 -1.69 -2.00; Ta -2.61 1.27 1.12; N -2.35 -0.48 2.34; Ta 0.36 -3.42 0.89; Ta 2.60 1.58 1.86"}, "moving_most_across_the_top": "the guest", "at_the_end": {"neighbours": {"N": {"count": 2, "shortest_Å": 2.02, "mean_Å": 2.15}, "Ru": {"count": 7, "shortest_Å": 2.59, "mean_Å": 2.77}, "Ta": {"count": 2, "shortest_Å": 2.85, "mean_Å": 2.87}}, "charge_e": -0.13, "volume_Å³": 17.7, "moment_μB": 0.0}, "jump_Å": 3.45, "neighbours_left_behind": 9, "other_atoms_that_moved_over_1_Å": [], "band": [[0.0, 0.0], [0.5, 0.47], [1.0, 0.27], [1.6, 0.22], [2.5, 0.24], [2.6, 0.05], [2.6, -0.21], [3.4, -0.45], [3.5, -0.56]], "moved_with_spin": false, "rise_in_the_cell's_pressure_from_start_to_top_GPa": 0.55, "estimated_change_at_a_relaxed_volume_eV": {"barrier": 0.05}}, "notes_on_the_results": {"doubts": ["At the end, a host atom lies over 1 Å from its place in the hop of the host's own atom."]}}, {"hop": 4, "cell": 3, "between_sites_of": "Ru", "barrier_eV": {"r²SCAN": 2.18, "PBEsol": 2.19, "RPBE": 2.11}, "end_over_start_eV": {"r²SCAN": 1.46, "PBEsol": 1.39, "RPBE": 1.33}, "substitution_energy_eV": {"r²SCAN": -0.3, "PBEsol": -0.27, "RPBE": -0.27}, "binding_to_the_vacancy_eV": {"r²SCAN": 0.05, "PBEsol": 0.06, "RPBE": 0.06}, "activation_over_the_host's_own_atom_eV": {"r²SCAN": 0.03, "PBEsol": 0.09, "RPBE": 0.07}, "barrier_of_the_host's_own_atom_eV": {"r²SCAN": 2.09, "PBEsol": 2.05, "RPBE": 1.98}, "vacancy's_formation_energy_with_no_guest_eV": {"r²SCAN": 0.49, "PBEsol": 0.74, "RPBE": 0.46}, "log10_of_the_hop's_rate_per_s": {"100 °C": {"r²SCAN": -16.5, "PBEsol": -16.7, "RPBE": -15.7, "spread": 1.0}, "400 °C": {"r²SCAN": -3.1, "PBEsol": -3.3, "RPBE": -2.7, "spread": 0.6}}, "in_r²SCAN": {"with_no_vacancy": {"distance_from_the_site_Å": 0.0, "neighbours": {"N": {"count": 1, "shortest_Å": 2.05, "mean_Å": 2.05}, "Ru": {"count": 5, "shortest_Å": 2.75, "mean_Å": 2.92}, "Ta": {"count": 7, "shortest_Å": 2.55, "mean_Å": 2.98}}, "charge_e": -0.86, "volume_Å³": 19.1, "moment_μB": 0.0}, "at_the_start": {"neighbours": {"N": {"count": 1, "shortest_Å": 2.03, "mean_Å": 2.03}, "Ru": {"count": 4, "shortest_Å": 2.74, "mean_Å": 2.85}, "Ta": {"count": 6, "shortest_Å": 2.52, "mean_Å": 2.9}}, "charge_e": -0.83, "volume_Å³": 19.8, "moment_μB": 0.0, "atoms_near": "N 0.57 -1.87 -0.53; Ta -1.75 0.11 1.80; Ta 1.36 2.30 -0.44; Ta -0.96 1.45 -2.11; Ru -0.78 -1.55 -2.13; Ru -1.15 2.43 0.68; Ta 0.92 -1.09 2.48; N 1.15 1.20 -2.35; Ru 0.75 1.52 2.37; Ru -2.86 0.37 -0.69; Ta -1.25 -2.83 0.13; Ta 1.90 -1.99 -2.11; N -0.06 -2.90 1.92; N 2.77 -1.61 1.62"}, "at_the_top": {"neighbours": {"N": {"count": 2, "shortest_Å": 2.25, "mean_Å": 2.35}, "Ru": {"count": 2, "shortest_Å": 2.91, "mean_Å": 2.94}, "Ta": {"count": 6, "shortest_Å": 2.51, "mean_Å": 2.82}}, "charge_e": -0.65, "volume_Å³": 19.3, "moment_μB": 0.0, "atoms_near": "N -1.38 -1.67 -0.59; N 0.88 -1.63 1.60; Ta -0.66 2.37 -0.53; Ta 1.54 0.40 2.19; Ta 1.06 0.75 -2.41; N 1.91 -1.12 -1.65; Ta -1.00 -1.07 2.46; Ta -0.10 -1.91 -2.19; Ru 2.27 1.83 -0.08; Ru -1.24 1.52 2.23; N -0.92 1.35 -2.54; Ta -0.33 -3.15 0.59; N 1.21 2.75 -1.65"}, "moving_most_across_the_top": "the guest", "at_the_end": {"neighbours": {"N": {"count": 2, "shortest_Å": 2.04, "mean_Å": 2.05}, "Ru": {"count": 1, "shortest_Å": 2.73, "mean_Å": 2.73}, "Ta": {"count": 8, "shortest_Å": 2.72, "mean_Å": 2.91}}, "charge_e": -0.77, "volume_Å³": 20.4, "moment_μB": 0.0}, "jump_Å": 3.32, "neighbours_left_behind": 9, "other_atoms_that_moved_over_1_Å": [], "band": [[0.0, 0.0], [0.4, 0.4], [0.9, 1.62], [1.5, 2.17], [2.0, 2.33], [2.4, 2.14], [2.5, 2.04], [2.9, 1.83], [3.3, 1.47]], "moved_with_spin": false, "rise_in_the_cell's_pressure_from_start_to_top_GPa": -0.16, "estimated_change_at_a_relaxed_volume_eV": {"barrier": -0.01}}}], "run_times": ["r²SCAN relaxations and elastic bands in our DFT code, for a hop into a vacancy, 4 runs (107 atoms): 36 to 71 s each on one H200.", "searches for lower electronic states, and single points in r²SCAN, PBEsol and RPBE, in our DFT code, 11 runs (107 to 108 atoms): 1,654 to 11,851 s each on 16 vCPUs (AMD EPYC, Intel Xeon).", "a search for paths on the learned potential PET-MAD-S 1.6, 4 runs (107 atoms): 696 to 805 s each on 4 vCPUs (AMD EPYC).", "r²SCAN relaxations and elastic bands in our DFT code, for a hop into a vacancy, 4 runs (107 atoms): 969 to 3,126 s each on 16 vCPUs (AMD EPYC, Intel Xeon).", "searches for lower electronic states, and single points in r²SCAN, PBEsol and RPBE, in our DFT code, 4 runs (107 atoms): 154 to 186 s each on one H200.", "r²SCAN relaxations in our DFT code, of a guest on the host's site, 4 runs (108 atoms): 223 to 632 s each on 8 vCPUs (AMD EPYC, Intel Xeon).", "r²SCAN relaxation of an element's crystal in our DFT code, 3 runs (1 to 2 atoms): 9 to 26 s each on 8 vCPUs (AMD EPYC).", "PBEsol relaxation of an element's crystal in our DFT code, 3 runs (1 to 2 atoms): 7 to 16 s each on 8 vCPUs (AMD EPYC, Intel Xeon).", "RPBE relaxation of an element's crystal in our DFT code, 3 runs (1 to 2 atoms): 7 to 23 s each on 8 vCPUs (AMD EPYC)."]}